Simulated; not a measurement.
{"material": "amorphous Hf₅₆Ta₂₇Al₁₇ oxide", "nominal_atomic_percent": {"Al": 5.57, "Hf": 18.36, "O": 67.21, "Ta": 8.85}, "how_its_cells_were_made": "The learned potential PET-MAD-S 1.6 cooled 6 melts of about 98 atoms (starting temperature 4300 to 4500 K) at 96 to 99 K/ps, with its pressure corrected to DFT's, to 45% of their starting temperature, and then to 300 K in a few ps. VASP, in r²SCAN+rVV10 without spin, then relaxed each glass's atoms and volume at 0 K. Springs kept the hot anions from pairing. So fast a quench leaves more disorder than a real glass has, and the composition may really crystallise or unmix.", "cell": "Number 2 of 6. One cell's values scatter about the glass's.", "atoms_in_the_cell": {"Al": 6, "Hf": 18, "O": 65, "Ta": 8}, "structure": {"method": "A learned potential's quench, last relaxed in r²SCAN+rVV10 by our DFT code.", "cubic_cell_side_angstrom": 10.586, "positions_angstrom": {"Al": [[4.21, 7.15, 10.14], [4.81, 10.03, 2.3], [2.38, 9.27, 10.05], [3.26, 7.43, 2.26], [10.18, 0.28, 2.99], [10.07, 6.19, 6.77]], "Hf": [[3.03, 8.66, 7.14], [3.15, 4.48, 0.34], [7.67, 0.71, 1.31], [7.36, 4.39, 7.11], [6.64, 3.15, 9.9], [7.41, 6.2, 0.17], [10.36, 9.53, 7.61], [0.81, 8.15, 4.55], [4.88, 1.27, 6.83], [7.88, 8.38, 2.91], [3.99, 5.98, 5.48], [1.56, 0.95, 5.19], [4.09, 1.39, 0.25], [10.46, 3.64, 5.14], [0.07, 5.9, 2.38], [9.89, 8.66, 0.16], [5.47, 5.21, 2.7], [9.79, 2.29, 7.93]], "O": [[6.65, 6.79, 2.35], [0.73, 2.3, 6.49], [2.62, 0.46, 9.83], [2.03, 4.13, 9.17], [5.96, 7.6, 10.13], [9.99, 4.0, 3.15], [3.91, 5.65, 9.25], [8.13, 1.76, 3.06], [1.42, 9.87, 6.23], [6.71, 5.0, 8.95], [8.51, 2.97, 5.58], [2.42, 7.41, 5.61], [7.03, 4.17, 3.48], [0.55, 6.21, 8.23], [6.51, 1.01, 5.59], [10.21, 7.97, 6.24], [4.18, 3.67, 1.94], [4.51, 3.19, 9.84], [1.02, 10.03, 3.71], [7.84, 2.66, 8.32], [4.51, 4.04, 4.41], [6.6, 4.47, 0.95], [1.49, 8.85, 8.55], [5.37, 0.7, 8.78], [0.91, 9.89, 0.42], [6.57, 10.0, 2.5], [7.04, 8.11, 4.83], [2.35, 2.45, 0.67], [9.7, 4.32, 7.16], [1.28, 4.89, 0.96], [10.55, 3.01, 9.71], [4.8, 10.01, 0.48], [2.87, 4.75, 6.53], [10.32, 1.52, 4.36], [9.18, 0.53, 6.75], [6.7, 8.87, 7.75], [6.04, 1.72, 0.69], [8.29, 2.61, 0.58], [4.2, 6.1, 1.16], [3.18, 2.13, 7.57], [4.13, 6.41, 3.59], [3.59, 1.42, 5.0], [9.17, 9.9, 1.79], [7.51, 10.18, 10.19], [0.13, 6.87, 0.41], [8.83, 5.42, 1.61], [6.05, 5.59, 5.96], [3.81, 8.89, 2.98], [1.8, 2.99, 3.97], [4.14, 10.09, 6.6], [9.75, 7.54, 3.31], [4.71, 7.44, 6.7], [9.32, 8.55, 8.9], [3.97, 8.66, 9.01], [10.53, 0.65, 8.93], [9.01, 5.34, 9.73], [10.58, 1.39, 1.6], [1.65, 7.03, 2.98], [0.14, 5.64, 5.14], [8.21, 6.35, 6.96], [5.45, 3.35, 7.31], [8.83, 10.04, 4.19], [8.24, 7.87, 0.89], [2.87, 7.94, 0.52], [4.05, 1.09, 2.38]], "Ta": [[0.25, 5.2, 9.74], [6.68, 7.45, 6.46], [5.95, 9.52, 9.41], [3.57, 2.69, 3.55], [8.29, 3.67, 2.25], [3.57, 3.89, 8.02], [0.9, 1.35, 10.58], [8.28, 1.05, 5.08]]}}, "density": {"method": "The volume that VASP's r²SCAN+rVV10 gave after the learned potential's quench.", "known_error": "It was 4% from the measured density (root mean square) in 45 oxide glasses and dense films.", "g_per_cm3": 8.21}, "thermal_conductivity": {"method": "Calculated by the harmonic theory of Allen and Feldman, in r²SCAN+rVV10 without spin, by our plane-wave PAW DFT code. That relaxed the cell's atoms again at its volume, to 0.003 eV/Å, and found its force constants by perturbation theory, at 500 eV and Γ. They were interpolated to 4×4×4 wavevectors, with the long-ranged forces of the Born charges. A mode's diffusivity sums its couplings to the others by the heat flux, and we gave that sum's delta function a Gaussian's standard deviation of 1.2 meV, which is four spacings of the lower half of the modes. The modes have Bose–Einstein statistics, and the structure is frozen at every temperature. Anharmonicity, the long free paths of sound waves, any electrons' heat and a film's interfaces are left out.", "known_error": "It usually reads low, and it failed its check on films. For about 55 bulk oxide glasses at room temperature, it gave a median 0.8 of the measured value, and 0.65 to 1.1 for eight in ten. About a quarter of those were measured as diffusivities, which we multiplied by our own heat capacities. For 19 oxide and nitride films the median was 0.8 too, but that range was 0.5 to 1.6, and it predicted the changes between one laboratory's films no better than assuming none. In–Zn and In–Ga–Zn oxides read 0.45 to 0.75, and no oxide of Hf or Zr could be checked. Other temperatures are nearly unchecked, and the cold values can be much lower still, as Si₃N₄'s was at 100 K.", "cautions": ["Some of these results are doubtful; see the notes after them."], "at_300_k_w_per_m_k": 0.758, "along_x_y_and_z_at_300_k_w_per_m_k": [0.754, 0.766, 0.755], "by_temperature_w_per_m_k": {"100 K": 0.361, "150 K": 0.499, "200 K": 0.61, "250 K": 0.695, "300 K": 0.758, "400 K": 0.841, "500 K": 0.888, "600 K": 0.917}, "notes_on_the_results": {"cautions": ["In this cell, halving or doubling the Gaussian changes the value at 100 K by 10%."]}}, "dielectric_response": {"method": "Perturbation theory in r²SCAN+rVV10 by our DFT code, on a shifted 2×2×2 mesh, with the ions' part from the harmonic modes at Γ. One soft mode can dominate that part in a cell.", "known_error": "These weren't themselves checked against measurements. In 356 oxide cells both constants were a median 2% above those of a method in VASP, whose static constant erred by about 25% against measured oxides. That one was 1.6 to 1.8 times too high for five of nine films with much La or Zr, and only 0.4 to 0.6 of the four highest measured constants, those of Nb₂O₅, SrTa₂O₆, LaLuO₃ and a bismuth borate.", "electronic_dielectric_constant": 4.14, "static_dielectric_constant": 16.8, "mean_born_charges_e": {"Al": 3.06, "Hf": 5.02, "O": -2.36, "Ta": 5.62}}, "run_times": ["r²SCAN+rVV10 relaxation, perturbation theory with a field and Allen–Feldman sums in our DFT code (97 atoms): 700 s on 16 vCPUs (AMD EPYC)."]}